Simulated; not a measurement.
{"series": "RuO3(OH)*, on the clean faces of conductors", "what_changes": "the face", "about": "These values are gathered from the members' own records, and the series may have further members that aren't given here. A pair of members is compared in the methods that have both. The methods disagree on it if two put it in opposite orders, each by more than any stated margin, and it's otherwise too close to tell if one is within that margin. Signs are counted likewise. A percentage is null where the mean size is within the margin. Agreement between methods doesn't show that they're right.", "quantities": [{"quantity": "the energy of Ru(solid) + 4 H2O(g) → RuO3(OH)* + 3.5 H2(g), in eV", "methods_and_checks": ["Plane-wave PAW DFT. rev-vdW-DF2 made the structures and vibrations, from starts that learned potentials proposed, and r²SCAN+rVV10, optB88-vdW and RPBE are single points on those structures. optB88-vdW is close kin to rev-vdW-DF2, so their agreement shows little, and RPBE has no dispersion, so it binds large fragments too weakly. A star marks what is adsorbed. Each fragment is alone in its cell on a clean face, where a film that grows is crowded and rough. Energies are electronic, with no zero-point energy unless they say so. Against 9 binding energies of H, O and small molecules on Ru, Rh and Ir, derived from measurements, the mean absolute error was 0.33 eV (29% of the mean size) in rev-vdW-DF2, 0.49 (43%) in r²SCAN+rVV10, 0.33 (29%) in optB88-vdW and 0.29 (25%) in RPBE. In rev-vdW-DF2, all of them were too strong. RPBE's error is mostly that of NH₃ and two alkanes, which it binds too weakly or not at all. In rev-vdW-DF2, 7 differences between them of over 0.2 eV (0.61 on average) were 25% off, and 100% had the right sign. So rev-vdW-DF2 missed our pass mark (0.2 eV and 25%, with differences under 50% off and 85% right in sign). Trends between faces are barely tested. No measured case had a halogen, a precursor or a large ligand, or was on Mo or a compound. In all 26 whole reactions that were checked against tabulated enthalpies (of metal halides, carbonyls and RuO₄), all four methods put the way from the gaseous precursor to the film too far uphill, by a mean 1.6 to 1.9 eV a molecule (47% to 57% of the mean size). Their spread doesn't show this error, and how it's shared among the steps is unknown."], "members": [{"member": "CsCl-type RuSi(110)", "rev-vdW-DF2": 0.99, "r²SCAN+rVV10": 1.02, "optB88-vdW": 0.2, "RPBE": 2.17}, {"member": "Ru(0001)", "note": "In DFT 1 of its 6 starts didn't stay whole, and the lowest of those became RuO2(OH)* + O*, so this minimum may be a high and short-lived one, whose energy is no guide to how strongly the face binds it.", "rev-vdW-DF2": 0.99, "r²SCAN+rVV10": 0.84, "optB88-vdW": 0.72, "RPBE": 2.67}, {"member": "Ru(10-11)", "rev-vdW-DF2": -0.26, "r²SCAN+rVV10": -0.44, "optB88-vdW": -0.55, "RPBE": 1.26}, {"member": "Ru(10-15)", "rev-vdW-DF2": -0.67, "r²SCAN+rVV10": -0.79, "optB88-vdW": -0.97, "RPBE": 0.9}, {"member": "RuAl(100)", "rev-vdW-DF2": -1.91, "r²SCAN+rVV10": -1.87, "optB88-vdW": -2.5, "RPBE": -0.96}, {"member": "RuAl(110)", "rev-vdW-DF2": 0.07, "r²SCAN+rVV10": 0.11, "optB88-vdW": -0.45, "RPBE": 1.63}], "agreement": {"margin": 0.05, "all methods but RPBE": {"on_each_member's_sign": {"agree": 5, "disagree": 1}, "on_each_pair's_order": {"agree": 14, "disagree": 1}}, "all methods": {"on_each_member's_sign": {"agree": 3, "disagree": 3}, "on_each_pair's_order": {"agree": 14, "disagree": 1}}, "r²SCAN+rVV10 against rev-vdW-DF2": {"on_each_member's_sign": {"agree": 6, "disagree": 0}, "on_each_pair's_order": {"agree": 14, "disagree": 0, "too_close_to_tell": 1}, "mean_difference": -0.0567, "mean_absolute_difference_as_percent_of_the_mean_size": 11.5, "mean_absolute_difference_in_changes_between_members_as_percent_of_their_mean_size": 9.2}, "optB88-vdW against rev-vdW-DF2": {"on_each_member's_sign": {"agree": 5, "disagree": 1}, "on_each_pair's_order": {"agree": 14, "disagree": 0, "too_close_to_tell": 1}, "mean_difference": -0.46, "mean_absolute_difference_as_percent_of_the_mean_size": 56.4, "mean_absolute_difference_in_changes_between_members_as_percent_of_their_mean_size": 18.8}, "RPBE against rev-vdW-DF2": {"on_each_member's_sign": {"agree": 4, "disagree": 2}, "on_each_pair's_order": {"agree": 14, "disagree": 0, "too_close_to_tell": 1}, "mean_difference": 1.41, "mean_absolute_difference_as_percent_of_the_mean_size": 173.0, "mean_absolute_difference_in_changes_between_members_as_percent_of_their_mean_size": 24.5}}}]}